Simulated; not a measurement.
{"material": "amorphous Zr₀.₆Mg₀.₄O₁.₆ on Si", "family": "amorphous insulators on silicon, germanium and other cubic channels", "design": {"channel": "Si", "host": "Zr", "guest": "Mg", "share": 0.4, "nitrogen": 0}, "what": "one cell of amorphous Zr₀.₆Mg₀.₄O₁.₆", "formula": "Mg16Zr24O64", "method": "Quenched from the melt with the learned potential PET-MAD, which also gave the vibrations, and relaxed with its cell in r²SCAN (our DFT code). The gap with vibrations is from one snapshot, so its difference from the gap at rest is noisy. A gap is at Γ. It passes over one filled level for every 20 anions, and up to as many empty ones that are spread over fewer than ten atoms. The optical permittivity is from r²SCAN in VASP.", "check_against_measurements": {"summary": "This method failed its check, against internal photoemission from one group on 12 channels and photoemission from seven groups on silicon. Between channels, a change in the insulator's conduction edge over the channel's valence edge was 0.68 eV off (root mean square), where 0.5 was allowed and predicting no change gives 0.70. A change of insulator was 0.69 eV off for electrons, against 0.64, and 0.87 for holes, against 0.92. Without silica, both were about twice as far off as predicting no change. Against internal photoemission, the conduction edges of insulators other than silica lay 0.5 eV too low on silicon, on average, and 0.5 eV too high on germanium. Barriers for holes were 0.7 eV too high on average, and Al₂O₃'s and HfO₂'s on silicon 0.9 to 2.3 eV too high. Nine of the alloy channels weren't compared, SiGe among them. The channel's gap, which the barrier for electrons subtracts, is unchecked, as are the density, the permittivity and the bonds.", "properties": {}}, "caveats": ["By our own rule, a cell is partly crystallised if its cations' strongest Bragg peak is over half a perfect crystal's. Glassy ones have 0.15 to 0.4 of it, and some lie between.", "The hybrid's gaps of these glasses can miss those of real films by about 2 eV either way. Silica's is 9.9 eV against a measured 8.9 (Afanas'ev and Stesmans, 2000)."], "quench_ps": 13.8, "partly_crystallised": false, "density_g_cm3": 4.506, "optical_permittivity_zz": 3.81, "gap_ev": {"r2scan": 4.213, "hse06": 5.269, "dielectric_dependent_pbe0": 6.153, "dielectric_dependent_pbe0_with_vibrations": 5.891}, "cations": {"Mg": {"anions_around": 5.062, "median_bond_angstrom": 2.044}, "Zr": {"anions_around": 6.208, "median_bond_angstrom": 2.112}}, "largest_force_left_ev_angstrom": 0.047, "structure_from_learned_potential": {"lattice_angstrom": [[11.0, 0.0, 0.0], [0.0, 11.0, 0.0], [0.0, 0.0, 11.0]], "sites_fractional": [["O", 0.2845, 0.2912, 0.9741], ["Mg", 0.0084, 0.9666, 0.4933], ["Zr", 0.6302, 0.2845, 0.9329], ["O", 0.4514, 0.1563, 0.2706], ["Mg", 0.5924, 0.7589, 0.1508], ["O", 0.6854, 0.308, 0.1164], ["O", 0.1287, 0.4814, 0.8346], ["Mg", 0.6638, 0.3411, 0.4481], ["O", 0.3106, 0.9686, 0.9822], ["O", 0.8109, 0.8126, 0.9817], ["Zr", 0.8596, 0.7739, 0.7841], ["O", 0.2381, 0.8361, 0.1913], ["O", 0.8797, 0.4969, 0.1593], ["O", 0.5101, 0.985, 0.8505], ["Zr", 0.4531, 0.1001, 0.4535], ["Zr", 0.0845, 0.7765, 0.2844], ["O", 0.2312, 0.1284, 0.7936], ["O", 0.038, 0.026, 0.9594], ["Zr", 0.3821, 0.1233, 0.8985], ["O", 0.2864, 0.8516, 0.7699], ["O", 0.3345, 0.3922, 0.7577], ["Mg", 0.8342, 0.9447, 0.2547], ["O", 0.4215, 0.7495, 0.5266], ["Zr", 0.6246, 0.13, 0.195], ["O", 0.3274, 0.0064, 0.558], ["O", 0.7412, 0.4204, 0.8839], ["O", 0.6569, 0.688, 0.4795], ["O", 0.2155, 0.3108, 0.2624], ["O", 0.8509, 0.1887, 0.5618], ["O", 0.7538, 0.9268, 0.7755], ["Zr", 0.9103, 0.14, 0.9964], ["Zr", 0.5031, 0.5715, 0.451], ["Zr", 0.4646, 0.3378, 0.6356], ["O", 0.1951, 0.6148, 0.2926], ["O", 0.816, 0.4275, 0.4325], ["O", 0.0882, 0.4856, 0.5048], ["O", 0.4307, 0.6298, 0.8548], ["Zr", 0.6883, 0.9422, 0.956], ["O", 0.5602, 0.9607, 0.1118], ["Mg", 0.0845, 0.6708, 0.9395], ["Zr", 0.3306, 0.4767, 0.9354], ["O", 0.4855, 0.6841, 0.2931], ["O", 0.5637, 0.4447, 0.3368], ["O", 0.7813, 0.0405, 0.1078], ["O", 0.6382, 0.0034, 0.3365], ["Zr", 0.1946, 0.1322, 0.6059], ["Mg", 0.1394, 0.4505, 0.3386], ["O", 0.1224, 0.822, 0.463], ["Zr", 0.4129, 0.8188, 0.8997], ["Zr", 0.2644, 0.8268, 0.5904], ["Mg", 0.1309, 0.9488, 0.818], ["O", 0.4954, 0.1851, 0.0386], ["Zr", 0.8541, 0.6724, 0.1134], ["Zr", 0.9188, 0.4485, 0.8443], ["O", 0.3914, 0.4764, 0.1263], ["Mg", 0.1247, 0.9492, 0.0932], ["O", 0.7546, 0.7811, 0.2337], ["O", 0.0962, 0.121, 0.4474], ["Zr", 0.3282, 0.6483, 0.1752], ["Zr", 0.2039, 0.4849, 0.6473], ["O", 0.1827, 0.6622, 0.638], ["O", 0.7238, 0.6381, 0.7626], ["O", 0.1102, 0.2992, 0.6548], ["O", 0.8912, 0.453, 0.6688], ["Zr", 0.6139, 0.5928, 0.8958], ["Mg", 0.3439, 0.2671, 0.1512], ["O", 0.7315, 0.2159, 0.3278], ["O", 0.1008, 0.9789, 0.6458], ["Mg", 0.6215, 0.049, 0.719], ["O", 0.5925, 0.7809, 0.9257], ["O", 0.8459, 0.9337, 0.4365], ["Zr", 0.9498, 0.3307, 0.5371], ["Mg", 0.0364, 0.6598, 0.5238], ["Zr", 0.5588, 0.8451, 0.4344], ["Mg", 0.819, 0.756, 0.4325], ["Mg", 0.7439, 0.0818, 0.4668], ["Mg", 0.5731, 0.4615, 0.1591], ["O", 0.0031, 0.3233, 0.3516], ["O", 0.7393, 0.1339, 0.9002], ["O", 0.5777, 0.9767, 0.5585], ["O", 0.0238, 0.7442, 0.1059], ["Mg", 0.7587, 0.5657, 0.6005], ["O", 0.3636, 0.4824, 0.5391], ["O", 0.9544, 0.2166, 0.1569], ["Zr", 0.1006, 0.1718, 0.2719], ["O", 0.5157, 0.4306, 0.934], ["O", 0.6575, 0.6022, 0.0779], ["O", 0.9142, 0.6089, 0.9266], ["O", 0.0317, 0.7999, 0.8288], ["Mg", 0.152, 0.2881, 0.8428], ["O", 0.8855, 0.7126, 0.6028], ["O", 0.3458, 0.2344, 0.5364], ["O", 0.9521, 0.6761, 0.3517], ["O", 0.5988, 0.459, 0.5846], ["Zr", 0.377, 0.9609, 0.1752], ["O", 0.2348, 0.0862, 0.1708], ["O", 0.5188, 0.2158, 0.7824], ["Zr", 0.8476, 0.352, 0.2555], ["O", 0.5791, 0.2113, 0.5353], ["O", 0.4149, 0.9312, 0.353], ["O", 0.2417, 0.6243, 0.0099], ["O", 0.021, 0.9614, 0.2461], ["O", 0.9781, 0.2826, 0.9004], ["O", 0.4243, 0.7818, 0.0851]]}, "structure_after_r2scan": {"lattice_angstrom": [[11.098, 0.068, -0.029], [0.068, 10.826, -0.097], [-0.029, -0.097, 11.05]], "sites_fractional": [["O", 0.2853, 0.2928, 0.9734], ["Mg", 0.002, 0.976, 0.4987], ["Zr", 0.6305, 0.2833, 0.9361], ["O", 0.4467, 0.1569, 0.2698], ["Mg", 0.5933, 0.76, 0.1473], ["O", 0.6822, 0.3104, 0.1195], ["O", 0.1292, 0.4848, 0.8341], ["Mg", 0.6653, 0.3398, 0.4495], ["O", 0.3128, 0.9717, 0.9821], ["O", 0.8123, 0.8145, 0.9817], ["Zr", 0.86, 0.7721, 0.7839], ["O", 0.237, 0.836, 0.1905], ["O", 0.8807, 0.496, 0.1579], ["O", 0.5099, 0.9832, 0.8521], ["Zr", 0.4545, 0.0968, 0.4501], ["Zr", 0.0867, 0.7784, 0.2867], ["O", 0.2333, 0.1291, 0.7928], ["O", 0.0381, 0.0245, 0.9599], ["Zr", 0.3823, 0.1262, 0.8988], ["O", 0.2893, 0.853, 0.7684], ["O", 0.3361, 0.3918, 0.758], ["Mg", 0.8382, 0.9474, 0.2531], ["O", 0.4194, 0.7458, 0.5215], ["Zr", 0.6209, 0.1317, 0.1975], ["O", 0.3248, 0.0034, 0.5493], ["O", 0.7423, 0.4163, 0.8853], ["O", 0.6571, 0.6854, 0.4772], ["O", 0.2115, 0.3144, 0.2608], ["O", 0.8596, 0.1832, 0.558], ["O", 0.7508, 0.9239, 0.7763], ["Zr", 0.9102, 0.1402, 0.9966], ["Zr", 0.5016, 0.5678, 0.4543], ["Zr", 0.4683, 0.3362, 0.6386], ["O", 0.1994, 0.617, 0.2941], ["O", 0.815, 0.4293, 0.4347], ["O", 0.0887, 0.4856, 0.5049], ["O", 0.4329, 0.6303, 0.8534], ["Zr", 0.6882, 0.9432, 0.9578], ["O", 0.561, 0.9615, 0.1134], ["Mg", 0.0863, 0.6648, 0.9356], ["Zr", 0.3333, 0.4784, 0.9334], ["O", 0.4888, 0.6787, 0.2903], ["O", 0.5615, 0.438, 0.3388], ["O", 0.7786, 0.0438, 0.1107], ["O", 0.6269, 0.0099, 0.344], ["Zr", 0.1983, 0.1328, 0.6061], ["Mg", 0.1329, 0.4563, 0.3363], ["O", 0.1196, 0.825, 0.4644], ["Zr", 0.4141, 0.8194, 0.9001], ["Zr", 0.2634, 0.8258, 0.5899], ["Mg", 0.1309, 0.9483, 0.8171], ["O", 0.4949, 0.1877, 0.0397], ["Zr", 0.8568, 0.6727, 0.1124], ["Zr", 0.916, 0.4457, 0.8429], ["O", 0.3939, 0.4755, 0.1247], ["Mg", 0.1205, 0.9445, 0.0933], ["O", 0.7552, 0.7825, 0.2327], ["O", 0.0953, 0.1289, 0.4505], ["Zr", 0.3298, 0.651, 0.1762], ["Zr", 0.2049, 0.4837, 0.6475], ["O", 0.1814, 0.6637, 0.638], ["O", 0.7271, 0.6345, 0.7639], ["O", 0.1107, 0.3013, 0.6564], ["O", 0.8909, 0.4497, 0.6682], ["Zr", 0.6162, 0.5909, 0.8954], ["Mg", 0.3427, 0.2765, 0.1523], ["O", 0.7347, 0.2146, 0.3273], ["O", 0.1033, 0.9808, 0.646], ["Mg", 0.6155, 0.0408, 0.7187], ["O", 0.5933, 0.7797, 0.9306], ["O", 0.8445, 0.9353, 0.4331], ["Zr", 0.9542, 0.3287, 0.5348], ["Mg", 0.0356, 0.6627, 0.5246], ["Zr", 0.5556, 0.8404, 0.4309], ["Mg", 0.8186, 0.7544, 0.4282], ["Mg", 0.7416, 0.0846, 0.467], ["Mg", 0.5728, 0.4668, 0.1648], ["O", 0.0007, 0.3267, 0.3499], ["O", 0.7414, 0.1326, 0.9025], ["O", 0.5691, 0.9684, 0.5612], ["O", 0.0237, 0.7465, 0.1069], ["Mg", 0.7599, 0.5645, 0.5978], ["O", 0.3652, 0.4802, 0.5422], ["O", 0.9534, 0.2172, 0.1568], ["Zr", 0.099, 0.1725, 0.2725], ["O", 0.5165, 0.4303, 0.9293], ["O", 0.6598, 0.6002, 0.0766], ["O", 0.9155, 0.6077, 0.9273], ["O", 0.0315, 0.798, 0.8279], ["Mg", 0.1513, 0.2893, 0.8448], ["O", 0.8835, 0.7134, 0.6011], ["O", 0.3504, 0.2327, 0.5407], ["O", 0.9556, 0.6754, 0.3489], ["O", 0.5993, 0.4588, 0.5859], ["Zr", 0.3749, 0.9639, 0.1731], ["O", 0.2306, 0.0857, 0.1709], ["O", 0.5207, 0.2128, 0.7833], ["Zr", 0.8452, 0.3534, 0.2565], ["O", 0.5834, 0.2072, 0.5344], ["O", 0.4132, 0.9269, 0.3473], ["O", 0.2441, 0.6273, 0.0098], ["O", 0.0216, 0.9659, 0.2472], ["O", 0.9801, 0.2816, 0.9022], ["O", 0.4248, 0.7826, 0.0859]]}, "run_times": ["r²SCAN and HSE06 on the channel's crystal in our DFT code (8 atoms): 26 s on 16 vCPUs (Intel Xeon).", "melt, quench and vibrations of the glass with PET-MAD, 6 runs (104 atoms): 2,075 to 2,590 s each on 4 vCPUs (AMD EPYC).", "r²SCAN relaxation of the glass in our DFT code, 6 runs (104 atoms): 105 to 315 s each on 16 vCPUs (AMD EPYC, Intel Xeon).", "levels of the glass in our DFT code, once with HSE06 and twice with dielectric-dependent PBE0, 6 runs (104 atoms): 206 to 474 s each on 16 vCPUs (AMD EPYC, Intel Xeon).", "melt and quench of the insulator on the channel with PET-MAD, 10 runs (221 atoms): 810 to 1,587 s each on 16 vCPUs (AMD EPYC, Intel Xeon).", "r²SCAN relaxation of the stack in our DFT code, 10 runs (221 atoms): 81 to 308 s each on 16 vCPUs (AMD EPYC, Intel Xeon)."]}